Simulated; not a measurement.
{"material": "amorphous SiO₂/largely crystalline HfO₂ with an oxide layer of 75% Ta and 25% In", "family": "dipole layers between amorphous silica and largely crystalline hafnia", "design": {"dopant": "In", "codopant": "Ta", "share": 75}, "added_cations_1e14_per_cm2": {"In": 1.81, "Ta": 5.44}, "method": "Learned potentials made this structure. NEP89 quenched the two films, and PET-MAD relaxed them, and then, with every mass set to 25 u, melted the middle of the stack at 5000 K, held it at 3200 K for 4.5 ps, cooled it to 1400 K in 9 ps and then to 100 K, and relaxed it. r²SCAN at 500 eV (PAW, Γ point, dipole correction) then relaxed it for up to 12 steps, towards 0.12 eV/Å. Atoms tagged 0 stayed where the potentials put them, and those tagged 2 moved as one body. The undoped stacks' and crystalline oxides' values were calculated beforehand in the DFT code, with the same PAW files. A threshold shift is the vacuum step of a blank, which is the same stack with a layer of HfO₂, less this stack's.", "check_against_measurements": "This method missed its check: for six elements, differences between mean shifts were 0.32 V off, where 0.25 was allowed and predicting no change gives 0.44. That supports a large change's direction, and not its size. The other quantities are unchecked. No measured shift was compared for In.", "limits": "There is no silicon channel, gate metal or fixed charge, and the layer was put at the interface by hand. The potentials have no explicit long-range electrostatics. PET-MAD's energies favour large dipoles more than r²SCAN's do, so it probably exaggerates differences between layers. The slab's free faces can set its gap. The melt's height is fixed by an assumed volume for each oxide, which the added thickness mostly repeats.", "note": "This is one small glass. Its step scatters from glass to glass by 0.6 to 1.2 V, depending on the layer, so only the mean of many is a prediction. A state's shares are as the DFT code divides it among the atoms, and another division would give other shares.", "zero_of_the_shifts": "The blank only adds HfO₂ to HfO₂, which should shift nothing, yet its vacuum step lies 0.26 ± 0.05 V from that of the stack with no layer, for an unknown cause. So the zero of these shifts is unsure by about that much, and those from the blank were mostly more negative than the measured ones. This layer's mean shift is negative from the blank and positive from the stack with no layer, so the calculation doesn't show which way it moves a threshold.", "threshold_shift_of_all_cells_V": {"mean": -0.148, "standard_error": 0.063, "cells": 125, "mean_from_the_stack_with_no_layer": 0.108}, "r2SCAN": {"vacuum_step_hafnia_less_silica_eV": -2.033, "slab_gap_eV": 3.684, "highest_filled_state_shares": {"Si": 0.01, "O": 0.95, "Hf": 0.02, "In": 0.0, "Ta": 0.02}, "lowest_empty_state_shares": {"Si": 0.01, "O": 0.46, "Hf": 0.05, "In": 0.32, "Ta": 0.15}, "threshold_shift_V": 0.238, "largest_force_left_eV_per_angstrom": 0.112, "dopants": {"In": {"effective_coordination_number": 3.99, "oxygen_bond_angstrom": 2.077, "share_of_its_oxygens_on_Si": 0.38, "share_of_its_oxygens_on_Hf": 0.62}, "Ta": {"effective_coordination_number": 4.75, "oxygen_bond_angstrom": 1.922, "share_of_its_oxygens_on_Si": 0.17, "share_of_its_oxygens_on_Hf": 0.72}}, "Si_O_Si_bridges": 43, "oxygens_on_one_Si": 10, "O_O_bonds": 0}, "structure_from_the_learned_potentials": {"cell_angstrom": [10.5, 10.5, 30.0], "elements": "Si O O Si O O Si O O O O O O O O O O O Si Si O Si O O O O Si Si O O Si O O Si Si O Si O Si Si O O O O Si Si O O O O O O O Si Si O O O Si Si Si O O Si O O O Si O O O Si O O O O Hf O O O O Hf O O O O Hf O O O O O O Hf O Hf O O Hf O O O O Hf Hf Hf Hf Hf O Hf Hf Hf Hf O Hf Hf Hf O Hf O O O O Hf O Hf O O O O O O O O O O Hf O O Hf O Hf O O O O O In O O O O O Ta O O O In O Ta O O O Ta O Ta O Ta Ta O", "tags": "00100110100011011001000010011011101100100111100001101101110010010111010111121121111211222212122221221222112121112122112211122111221212221122211211111111111111111111111111", "positions_angstrom": [[9.808, 4.388, 6.244], [6.827, 3.411, 8.038], [7.83, 8.289, 17.672], [0.954, 9.727, 6.691], [6.502, 7.398, 5.695], [4.935, 6.642, 10.073], [2.993, 4.502, 9.428], [2.878, 5.903, 8.6], [8.679, 7.574, 10.013], [0.759, 0.532, 5.706], [5.803, 4.938, 6.247], [9.678, 7.114, 7.699], [5.411, 5.565, 12.489], [3.582, 1.468, 11.783], [9.866, 4.404, 7.859], [3.055, 8.328, 9.484], [7.107, 1.131, 12.486], [4.779, 7.23, 7.532], [6.358, 0.833, 6.679], [9.642, 7.784, 13.722], [8.28, 4.0, 5.85], [10.03, 7.358, 6.136], [0.396, 3.266, 5.751], [7.738, 0.859, 7.578], [6.275, 4.044, 10.629], [0.888, 8.255, 6.01], [6.811, 3.658, 6.441], [9.951, 6.961, 10.852], [2.291, 9.755, 11.521], [4.859, 0.7, 7.396], [10.477, 4.213, 9.332], [3.234, 7.278, 11.956], [5.306, 2.948, 12.966], [3.263, 0.778, 7.83], [5.799, 3.204, 9.31], [3.314, 4.828, 11.003], [3.914, 7.117, 8.876], [10.159, 9.804, 7.713], [4.941, 2.143, 14.373], [6.037, 6.415, 6.891], [4.265, 3.652, 8.857], [9.53, 1.791, 12.386], [5.811, 1.684, 9.894], [1.554, 3.792, 9.275], [4.256, 6.099, 11.45], [0.844, 1.93, 6.556], [7.196, 6.24, 8.049], [6.655, 10.052, 5.698], [10.175, 5.834, 5.569], [1.028, 1.409, 10.892], [10.292, 5.534, 10.217], [2.39, 1.992, 7.119], [0.82, 7.806, 10.78], [2.474, 0.734, 10.897], [7.415, 8.677, 6.093], [9.486, 6.871, 12.391], [9.643, 3.102, 10.146], [3.098, 0.805, 9.411], [9.21, 0.554, 8.225], [8.287, 7.394, 8.468], [9.958, 1.674, 10.804], [6.299, 2.237, 5.835], [8.869, 8.301, 5.448], [2.355, 8.262, 10.964], [10.222, 1.77, 7.756], [7.665, 3.77, 12.864], [4.882, 0.53, 13.988], [6.183, 4.139, 12.246], [7.6, 8.695, 7.735], [9.179, 0.582, 9.863], [2.43, 9.941, 7.359], [8.118, 2.207, 13.111], [6.163, 2.681, 20.115], [9.056, 0.012, 16.492], [4.834, 8.056, 18.378], [6.155, 9.114, 24.54], [7.558, 1.509, 16.632], [2.354, 5.501, 20.694], [2.656, 9.117, 24.542], [0.339, 0.515, 18.629], [2.045, 8.248, 19.41], [0.816, 6.809, 20.329], [6.2, 0.201, 20.836], [4.401, 6.712, 22.538], [4.512, 5.082, 18.431], [8.128, 5.463, 18.976], [4.399, 2.714, 24.114], [9.653, 6.676, 24.499], [0.903, 9.436, 22.729], [2.653, 3.862, 24.552], [6.466, 5.448, 20.791], [6.15, 1.421, 24.485], [5.997, 2.354, 15.568], [2.653, 0.051, 23.009], [0.895, 1.466, 22.529], [6.155, 0.052, 23.012], [4.399, 1.461, 22.529], [0.364, 8.293, 17.25], [9.654, 0.056, 23.015], [9.655, 9.119, 24.547], [9.606, 0.329, 20.934], [4.404, 9.434, 22.723], [7.903, 1.465, 22.533], [4.405, 7.968, 24.119], [9.59, 9.417, 18.195], [6.321, 4.411, 19.003], [0.9, 2.714, 24.119], [0.699, 1.472, 20.436], [6.148, 3.862, 24.542], [4.559, 6.555, 16.852], [9.618, 3.986, 18.548], [7.854, 1.508, 20.429], [7.906, 7.968, 24.12], [6.953, 8.153, 20.208], [6.151, 5.302, 23.018], [2.652, 5.303, 23.025], [6.268, 9.502, 18.916], [9.252, 5.848, 16.606], [0.904, 7.97, 24.124], [9.651, 1.423, 24.49], [0.578, 5.536, 18.666], [2.51, 0.579, 20.855], [9.698, 5.65, 20.988], [9.653, 5.306, 23.026], [7.906, 6.714, 22.537], [0.637, 6.509, 16.355], [9.582, 7.934, 19.824], [1.039, 2.998, 19.117], [7.904, 4.188, 22.732], [7.907, 9.437, 22.727], [2.526, 0.288, 17.483], [2.653, 6.675, 24.495], [9.328, 2.856, 20.197], [2.649, 1.42, 24.48], [0.902, 4.189, 22.737], [6.156, 6.672, 24.49], [4.394, 1.425, 20.458], [4.219, 5.424, 15.195], [4.398, 4.185, 22.727], [7.901, 2.716, 24.119], [9.65, 3.865, 24.551], [2.576, 4.495, 18.959], [3.53, 3.003, 19.831], [0.899, 6.717, 22.541], [5.332, 9.642, 11.268], [7.905, 0.319, 18.788], [2.54, 5.827, 17.079], [5.035, 9.58, 15.423], [0.419, 7.383, 14.62], [5.895, 7.726, 15.703], [9.711, 9.338, 13.299], [8.438, 1.831, 14.676], [3.454, 2.716, 14.658], [8.027, 6.683, 20.491], [3.407, 8.463, 16.397], [10.0, 2.696, 17.07], [2.495, 3.165, 17.126], [9.949, 0.31, 14.588], [8.31, 7.503, 14.653], [3.141, 9.16, 18.206], [1.054, 1.221, 15.425], [1.192, 4.849, 15.042], [7.608, 3.085, 17.966], [2.823, 4.262, 15.538], [4.408, 10.377, 19.104], [5.416, 0.839, 11.586], [6.454, 5.656, 17.01], [1.18, 1.704, 17.183], [7.678, 6.961, 16.354], [6.162, 10.496, 16.942]]}, "structure_after_r2SCAN": {"cell_angstrom": [10.5, 10.5, 30.0], "elements": "Si O O Si O O Si O O O O O O O O O O O Si Si O Si O O O O Si Si O O Si O O Si Si O Si O Si Si O O O O Si Si O O O O O O O Si Si O O O Si Si Si O O Si O O O Si O O O Si O O O O Hf O O O O Hf O O O O Hf O O O O O O Hf O Hf O O Hf O O O O Hf Hf Hf Hf Hf O Hf Hf Hf Hf O Hf Hf Hf O Hf O O O O Hf O Hf O O O O O O O O O O Hf O O Hf O Hf O O O O O In O O O O O Ta O O O In O Ta O O O Ta O Ta O Ta Ta O", "tags": "00100110100011011001000010011011101100100111100001101101110010010111010111121121111211222212122221221222112121112122112211122111221212221122211211111111111111111111111111", "positions_angstrom": [[9.808, 4.388, 6.244], [6.827, 3.411, 8.038], [7.674, 8.625, 17.493], [0.954, 9.727, 6.691], [6.502, 7.398, 5.695], [4.936, 6.702, 10.072], [3.001, 4.509, 9.438], [2.878, 5.903, 8.6], [8.66, 7.594, 10.009], [0.759, 0.532, 5.706], [5.803, 4.938, 6.247], [9.678, 7.114, 7.699], [5.441, 5.738, 12.452], [3.505, 1.615, 11.749], [9.866, 4.404, 7.859], [3.052, 8.345, 9.458], [7.083, 1.343, 12.44], [4.779, 7.23, 7.532], [6.358, 0.833, 6.679], [9.497, 8.052, 13.595], [8.28, 4.0, 5.85], [10.03, 7.358, 6.136], [0.396, 3.266, 5.751], [7.738, 0.859, 7.578], [6.279, 4.168, 10.554], [0.888, 8.255, 6.01], [6.811, 3.658, 6.441], [9.951, 7.019, 10.832], [2.303, 9.814, 11.511], [4.859, 0.7, 7.396], [10.477, 4.254, 9.336], [3.177, 7.326, 11.925], [5.282, 3.171, 12.871], [3.263, 0.778, 7.83], [5.801, 3.238, 9.3], [3.346, 4.875, 11.005], [3.914, 7.117, 8.876], [10.159, 9.804, 7.713], [4.846, 2.492, 14.305], [6.037, 6.415, 6.891], [4.265, 3.652, 8.857], [9.508, 1.93, 12.371], [5.791, 1.74, 9.92], [1.552, 3.814, 9.31], [4.238, 6.185, 11.442], [0.844, 1.93, 6.556], [7.196, 6.24, 8.049], [6.655, 10.052, 5.698], [10.175, 5.834, 5.569], [0.986, 1.431, 10.87], [10.306, 5.579, 10.229], [2.39, 1.992, 7.119], [0.797, 7.893, 10.734], [2.447, 0.794, 10.879], [7.415, 8.677, 6.093], [9.479, 6.994, 12.373], [9.616, 3.148, 10.128], [3.098, 0.815, 9.409], [9.21, 0.554, 8.225], [8.287, 7.394, 8.468], [9.926, 1.721, 10.784], [6.299, 2.237, 5.835], [8.869, 8.301, 5.448], [2.335, 8.329, 10.924], [10.222, 1.77, 7.756], [7.675, 3.993, 12.768], [4.811, 0.883, 13.917], [6.195, 4.326, 12.154], [7.6, 8.695, 7.735], [9.156, 0.611, 9.864], [2.43, 9.941, 7.359], [8.088, 2.433, 13.035], [5.904, 3.137, 20.039], [8.919, 0.298, 16.333], [4.629, 8.471, 18.186], [5.894, 9.582, 24.357], [7.468, 1.872, 16.538], [2.112, 5.887, 20.529], [2.396, 9.585, 24.358], [0.124, 0.904, 18.481], [1.868, 8.633, 19.28], [0.595, 7.221, 20.164], [5.968, 0.64, 20.633], [4.141, 7.18, 22.354], [4.286, 5.52, 18.292], [7.886, 5.871, 18.825], [4.139, 3.182, 23.93], [9.392, 7.144, 24.315], [0.643, 9.904, 22.545], [2.393, 4.33, 24.368], [6.21, 5.909, 20.621], [5.89, 1.889, 24.301], [5.875, 2.729, 15.516], [2.393, 0.519, 22.825], [0.635, 1.934, 22.345], [5.895, 0.52, 22.828], [4.139, 1.929, 22.345], [0.233, 8.656, 17.16], [9.394, 0.524, 22.831], [9.394, 9.587, 24.363], [9.342, 0.772, 20.759], [4.144, 9.902, 22.539], [7.643, 1.933, 22.349], [4.144, 8.436, 23.935], [9.408, 9.776, 18.049], [6.073, 4.824, 18.876], [0.64, 3.182, 23.935], [0.436, 1.904, 20.254], [5.888, 4.331, 24.358], [4.362, 6.917, 16.676], [9.376, 4.387, 18.382], [7.609, 1.969, 20.226], [7.646, 8.436, 23.936], [6.756, 8.596, 20.016], [5.891, 5.77, 22.834], [2.391, 5.771, 22.841], [6.042, 9.923, 18.733], [9.074, 6.146, 16.489], [0.643, 8.438, 23.94], [9.391, 1.891, 24.306], [0.365, 5.949, 18.494], [2.266, 1.025, 20.683], [9.46, 6.075, 20.808], [9.393, 5.774, 22.842], [7.646, 7.182, 22.353], [0.447, 6.865, 16.25], [9.376, 8.343, 19.679], [0.803, 3.415, 18.92], [7.644, 4.656, 22.548], [7.647, 9.905, 22.543], [2.286, 0.674, 17.296], [2.393, 7.143, 24.311], [9.129, 3.285, 20.064], [2.389, 1.889, 24.296], [0.642, 4.657, 22.553], [5.896, 7.14, 24.306], [4.148, 1.833, 20.274], [4.001, 5.817, 15.018], [4.138, 4.653, 22.543], [7.641, 3.184, 23.935], [9.39, 4.333, 24.367], [2.351, 4.908, 18.778], [3.324, 3.376, 19.533], [0.639, 7.185, 22.357], [5.267, 9.773, 11.444], [7.713, 0.735, 18.596], [2.34, 6.173, 16.9], [4.891, 9.903, 15.302], [0.267, 7.811, 14.561], [5.73, 8.053, 15.55], [9.512, 9.588, 13.107], [8.335, 2.114, 14.609], [3.349, 3.076, 14.526], [7.796, 7.108, 20.321], [3.206, 8.83, 16.222], [9.69, 2.986, 16.961], [2.235, 3.564, 16.928], [9.821, 0.534, 14.428], [8.153, 7.778, 14.507], [2.918, 9.544, 18.025], [0.83, 1.627, 15.252], [0.977, 5.224, 14.858], [7.389, 3.447, 17.929], [2.611, 4.632, 15.33], [4.175, 10.784, 18.906], [5.352, 0.988, 11.649], [6.241, 5.989, 16.86], [0.954, 2.083, 17.012], [7.496, 7.277, 16.209], [6.03, 10.837, 16.776]]}, "run_times": ["melt and quench of 2 cells with the learned potential PET-MAD, 64 runs (170 atoms): 2,376 to 5,275 s each on 4 vCPUs (AMD EPYC, Intel Xeon).", "r²SCAN relaxation, 128 runs (170 atoms): 103 to 959 s each on 16 vCPUs (AMD EPYC, Intel Xeon).", "HSE06 single point, 4 runs (170 atoms): 453 to 756 s each on 16 vCPUs (AMD EPYC, Intel Xeon)."]}